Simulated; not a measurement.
{"formula": "TiTaPdCu", "space_group": "P4mm", "property": "Bader charges", "method": {"name": "r²SCAN, with Bader's analysis of the density", "program": "our DFT code", "known_error": "In our tests on over 100 crystals, our DFT code's and VASP's mean charges of an element differed by 0.01 e in the median, and by about 0.3 e at most, in perchlorates, where our DFT code's match a calculation with all the electrons."}, "notes": ["A Bader charge is not an oxidation state: in a salt it's usually smaller, and in an alloy it also counts how the atoms share the space.", "Our own script averages the atoms' charges, and gives any maximum of the density on a bond between two like atoms of a non-metal or metalloid to those atoms.", "Electrons between the atoms, as in an electride, count as an atom's unless the density has a maximum there.", "The values leave out spin–orbit coupling."], "values": {"mean_charges_e": {"Ti": 1.3, "Ta": 0.16, "Pd": -1.0, "Cu": -0.46}, "mean_basin_volumes_Å3": {"Ti": 10.2, "Ta": 18.6, "Pd": 18.5, "Cu": 13.4}}, "structure": {"cell": {"a": 3.165, "c": 6.056}, "sites": [["Ti", "1a", 0, 0, 0], ["Ta", "1b", 0.5, 0.5, 0.2917], ["Pd", "1b", 0.5, 0.5, 0.7637], ["Cu", "1a", 0, 0, 0.5271]], "relaxed_in": "r²SCAN", "starting_structure": "a calculated one from the Alexandria database"}, "ground_state": {"method": "r²SCAN", "program": "our DFT code", "energy_above_hull_meV_per_atom": 64, "magnetic_order": "none"}, "run_times": {"this_property": ["Our DFT code, r²SCAN single point with Bader charges (4 atoms, 3,388 k-points): 32 s on 4 vCPUs (AMD EPYC)."]}}